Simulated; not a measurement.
{"formula": "Mg3Pt2Ga3", "space_group": "Cmcm", "property": "relaxed structure and formation energy", "method": {"name": "r²SCAN", "program": "our DFT code", "known_error": "On alloys and other crystals with few anions or none in our tests, it missed measured formation enthalpies by 0.05 eV per atom and volumes by 1.5% on average. Its competing phases and elements may have used any of our builds. Put on one zero, their energies agreed within 0.13 meV per atom in nine of ten, but about one magnetic run in fifty ended in another state."}, "notes": ["The values with spin–orbit coupling rest on a further run, with no atom moved. All the others leave it out. In our tests on six compounds, our DFT code and VASP differed by 0.01 eV per atom on average in the coupling's effect on the formation energy.", "The hull is built from a list of measured and predicted phases of these elements, in the same method. Most of those were relaxed by a learned potential and then loosely by DFT, which in a few left the potential's cell as it was.", "In our tests the cohesive energies of 22 transition metals missed by 0.4 eV per atom on average, and a compound carries its elements' errors in proportion.", "The states at the Fermi level are averaged over about 0.1 eV.", "A label such as Mg1 counts that element's sites, in the structure's order.", "The formation energy is relative to hcp Mg, fcc Pt and α-Ga.", "Our list of phases has no other structure of this formula, so none was compared."], "values": {"formation_energy_eV_per_atom": -0.614, "energy_above_hull_meV_per_atom": 59, "cohesive_energy_eV_per_atom": 3.74, "band_gap_eV": 0.0, "states_at_fermi_level_per_eV_per_atom": 0.35, "unenhanced_sommerfeld_coefficient_mJ_per_K2_per_mol_of_atoms": 0.82, "density_g_per_cm3": 7.82, "volume_Å3_per_atom": 17.83, "magnetic_order": "none", "formation_energy_with_spin_orbit_eV_per_atom": -0.598, "band_gap_with_spin_orbit_eV": 0.0, "states_at_fermi_level_with_spin_orbit_per_eV_per_atom": 0.35, "dimensions_of_bonding": 3, "is_polar": false, "nearest_neighbours_Å": {"Pt–Ga": 2.49, "Mg–Ga": 2.72, "Mg–Pt": 2.76}, "neighbours": {"Mg1": "5 Ga (1 at 2.72, 2 at 2.92 and 2 at 3.24 Å), 4 Pt at 2.90 Å and 6 Mg (2 at 3.38 and 4 at 3.51 Å)", "Mg2": "3 Pt (1 at 2.76 and 2 at 2.89 Å), 7 Ga at 2.87 to 3.20 Å and 3 Mg (1 at 3.38 and 2 at 3.51 Å)", "Pt": "4 Ga (1 at 2.49, 2 at 2.50 and 1 at 2.59 Å) and 5 Mg (1 at 2.76, 2 at 2.89 and 2 at 2.90 Å)", "Ga1": "2 Pt at 2.49 Å and 7 Mg (1 at 2.72, 4 at 2.87 and 2 at 2.92 Å)", "Ga2": "3 Pt (2 at 2.50 and 1 at 2.59 Å), 1 Ga at 2.67 Å and 6 Mg at 3.00 to 3.24 Å [2 more Ga at 3.20 Å]"}, "shortest_distances_of_other_pairs_Å": {"Pt–Pt": 3.96}, "lowest_mixture_of_other_formulas": [{"formula": "MgPtGa2", "space_group": "Cmcm", "share_of_atoms": 0.5, "formation_energy_eV_per_atom": -0.637, "structure_is_from": "OQMD"}, {"formula": "Mg2PtGa", "space_group": "P6_3/mmc", "share_of_atoms": 0.5, "formation_energy_eV_per_atom": -0.709, "structure_is_from": "OQMD"}], "energy_above_that_mixture_meV_per_atom": 59}, "structure": {"cell": {"a": 3.998, "b": 9.706, "c": 14.707}, "sites": [["Mg", "4c", 0, 0.1495, 0.25], ["Mg", "8f", 0, 0.4324, 0.1165], ["Pt", "8f", 0, 0.2833, 0.6141], ["Ga", "4c", 0, 0.8692, 0.25], ["Ga", "8f", 0, 0.1297, 0.0303]], "relaxed_in": "r²SCAN", "before_relaxation": {"source": "a calculated one from the Alexandria database", "space_group": "Cmcm", "cell": {"a": 3.912, "b": 9.778, "c": 15.301}, "sites": [["Mg", "4c", 0, 0.1508, 0.25], ["Mg", "8f", 0, 0.4371, 0.1178], ["Pt", "8f", 0, 0.279, 0.6164], ["Ga", "4c", 0, 0.8718, 0.25], ["Ga", "8f", 0, 0.1322, 0.0275]]}}, "notes_on_the_results": {"notes": ["DFT reaches this structure both by itself and after a learned potential has taken the relaxation's first steps. No distortion of lower symmetry was looked for, except any that an order of spins or orbitals brings, so the crystal may be unstable against one.", "No lower state came from starting with parallel or opposed spins."]}, "run_times": {"relaxation_and_ground_state": ["The learned potential PET-MAD, first guess at the structure, which DFT may not use (16 atoms): 15 s on 4 vCPUs (AMD EPYC).", "Our DFT code, r²SCAN single point, 4 runs (16 atoms): from 9 s (120 k-points, light settings) to 40 s (40 k-points, spin-polarised) on 4 vCPUs, summing to 91 s.", "Our DFT code, r²SCAN single point, 8 runs: from 11 s to 22 s (both of those: 16 atoms, 120 k-points, spin-polarised, light settings) on 16 vCPUs, summing to 2.0 min.", "Our DFT code, r²SCAN relaxation, 2 runs (16 atoms): 17 s (54 k-points, 7 steps) and 24 s (160 k-points, 10 steps) on 16 vCPUs.", "Our DFT code, r²SCAN single point with band energies (16 atoms, 160 k-points, bands at 169 k-points): 59 s on 16 vCPUs (AMD EPYC).", "Our DFT code, r²SCAN single point with density of states (16 atoms, 96 k-points, 768-point k-mesh for the density of states): 13 s on 16 vCPUs (AMD EPYC).", "Our DFT code, r²SCAN+SOC single point with density of states (16 atoms, 96 k-points, 768-point k-mesh for the density of states): 49 s on 16 vCPUs (AMD EPYC).", "Together these used 83 vCPU-minutes."]}}